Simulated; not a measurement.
{"formula": "Sr6Zn2Bi", "space_group": "Immm", "property": "plasma frequency and Fermi velocity", "method": {"name": "r²SCAN", "program": "The DFT code and BoltzTraP2 26.3.1", "known_error": "In our tests on 28 metals, its plasma frequencies missed the measured ones by 13% in the median and were mostly too high, most of all in the magnets Fe and FeSn, at 1.7 and 2.6 times the measured."}, "notes": ["BoltzTraP2 interpolated the bands from 2589 irreducible k-points. The sums over the Fermi surface are at 300 K, without spin–orbit coupling. The plasma frequency is Drude's, unscreened. All electrons are taken to have one mean free path λ, which isn't calculated. Correlations that make electrons heavier are left out.", "These are the figures of the magnetic order that is given, and can change much with that order."], "caution": "The crystal's structure or ground state is in some doubt; see the notes after the results.", "structure": {"cell": {"a": 10.713, "b": 11.37, "c": 11.421}, "sites": [["Sr", "8l", 0, 0.3034, 0.2448], ["Sr", "8m", 0.1915, 0, 0.1689], ["Sr", "8n", 0.2706, 0.3227, 0], ["Zn", "4g", 0, 0.1536, 0], ["Zn", "4i", 0, 0, 0.3927], ["Bi", "2b", 0, 0.5, 0.5], ["Bi", "2d", 0.5, 0, 0.5]], "relaxed_in": "r²SCAN", "starting_structure": "a calculated one from the Alexandria database"}, "values": {"plasma_frequency_eV": 1.8, "rms_fermi_velocity_1e5_m_per_s": 2.86, "resistivity_times_mean_free_path_1e-16_ohm_m2": 49.9, "lowest_plasma_frequency_eV": 1.51, "highest_plasma_frequency_eV": 2.07, "resistivity_times_mean_free_path_along_best_axis_1e-16_ohm_m2": 40.1, "resistivity_times_mean_free_path_along_worst_axis_1e-16_ohm_m2": 60.0, "spin_polarisation_of_current_percent": 5}, "ground_state": {"method": "r²SCAN", "program": "dft", "energy_above_hull_meV_per_atom": 56, "magnetic_order": "ferrimagnetic", "kind_of_order_is_decided_in_this_method": false}, "notes_on_the_results": {"notes": ["The plasma frequency is 2.07 eV along b, 1.79 along c and 1.51 along a, with a root mean square of 1.80.", "The resistivity times λ is 40.1 × 10⁻¹⁶ Ω m² along b, 53.9 along c and 60.0 along a, with a harmonic mean of 49.9.", "The mean plasma frequency is 1.24 eV for the spin of the positive moments and 1.31 eV for the spin of the negative moments, which add in squares. In these sums the two spins have 0.28 and 0.31 states per eV and atom, with root-mean-square velocities of 2.84 and 2.88 × 10⁵ m/s. With one relaxation time, the current's spin polarisation is 5%, in favour of the spin of the negative moments.", "The remaining notes are on the crystal's structure and ground state.", "The magnetic order is undecided, since the lowest states are too close to rank with confidence. DFT often gives a metal weak moments that the real one lacks, so this one's may not be real."]}, "run_times": {"this_property": ["r²SCAN single point with band energies, 15 runs (18 atoms, 5×5×5 k-mesh, spin-polarised): from 92 s (bands at 24 k-points) to 8.2 min (bands at 647 k-points) on 16 vCPUs, summing to 62 min.", "BoltzTraP2, band interpolation and Boltzmann transport, 6 runs (18 atoms, 18 bands): from 4 s (24 irreducible k-points) to 71 s (2,589 irreducible k-points) on 4 vCPUs (AMD EPYC), summing to 97 s.", "Together these used 17 vCPU-hours."]}}